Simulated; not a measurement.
{"material": "amorphous Si₂₃Sb₅S₆₂Te₁₀", "nominal_atomic_percent": {"S": 62.0, "Sb": 5.0, "Si": 23.0, "Te": 10.0}, "how_its_cells_were_made": "A learned potential (a NEP) cooled 6 melts of about 100 atoms (starting temperature 1200 K) at 0.7 K/ps, under 0.3 GPa, and another, PET-MAD, annealed them. VASP, in r²SCAN+rVV10 without spin, then relaxed each glass's atoms and volume at 0 K. The melts were cooled under a load, which was chosen to bring six trial glasses near their measured densities. So fast a quench leaves more disorder than a real glass has, and the composition may really crystallise or unmix.", "cell": "Number 1 of 6. One cell's values scatter about the glass's.", "atoms_in_the_cell": {"S": 61, "Sb": 4, "Si": 23, "Te": 10}, "structure": {"method": "A learned potential's quench, last relaxed in r²SCAN+rVV10 by our DFT code.", "cubic_cell_side_angstrom": 14.15, "positions_angstrom": {"S": [[8.49, 7.84, 4.7], [13.91, 11.74, 1.2], [5.19, 12.36, 6.99], [9.29, 8.16, 9.36], [9.57, 5.35, 2.98], [3.11, 12.91, 1.0], [7.27, 7.65, 1.31], [0.53, 0.06, 6.71], [11.86, 6.39, 0.28], [9.68, 2.1, 8.23], [9.88, 5.23, 6.66], [10.46, 9.76, 6.84], [12.52, 0.99, 0.05], [0.39, 0.38, 3.37], [8.13, 11.52, 8.99], [3.43, 9.56, 6.51], [5.22, 10.87, 13.48], [0.51, 4.7, 11.06], [1.91, 11.23, 12.34], [6.79, 9.23, 7.15], [2.51, 9.35, 1.0], [9.96, 5.41, 10.84], [1.76, 11.3, 3.72], [13.32, 4.26, 6.9], [5.81, 1.26, 5.61], [10.31, 8.72, 1.9], [1.35, 0.52, 12.6], [9.43, 8.2, 12.62], [4.75, 10.56, 9.79], [8.87, 11.58, 12.75], [10.26, 13.08, 1.97], [1.39, 6.97, 6.43], [3.81, 8.18, 12.13], [12.51, 7.03, 8.4], [8.64, 1.81, 3.4], [13.71, 6.49, 11.49], [11.69, 1.43, 5.24], [11.48, 13.09, 7.81], [8.14, 10.86, 0.33], [4.42, 13.83, 12.0], [4.94, 3.87, 8.58], [5.19, 6.2, 5.99], [0.56, 7.78, 12.68], [0.41, 12.4, 9.62], [12.9, 1.29, 9.57], [6.52, 0.45, 9.03], [8.47, 0.87, 14.1], [6.83, 13.38, 2.77], [12.54, 12.26, 4.57], [6.56, 6.45, 11.55], [14.05, 10.18, 6.82], [8.6, 4.83, 13.82], [3.81, 3.18, 11.96], [1.45, 9.06, 9.43], [8.4, 13.5, 6.0], [1.97, 5.2, 9.63], [12.2, 9.99, 9.94], [12.01, 6.99, 4.91], [7.52, 2.76, 11.09], [9.69, 14.15, 10.66], [2.58, 1.6, 9.44]], "Sb": [[10.42, 13.54, 13.71], [3.37, 7.56, 5.08], [9.7, 3.37, 12.19], [5.99, 9.3, 11.6]], "Si": [[8.31, 1.4, 9.73], [14.04, 10.43, 8.93], [13.3, 0.06, 5.08], [8.86, 7.36, 2.68], [3.33, 3.57, 9.91], [1.57, 8.9, 7.3], [7.39, 0.44, 4.44], [9.97, 6.31, 4.85], [8.56, 0.2, 1.97], [3.04, 1.23, 11.49], [8.67, 9.69, 8.02], [8.51, 6.25, 12.19], [8.82, 8.82, 0.37], [13.44, 13.72, 8.38], [11.94, 5.86, 6.72], [3.38, 9.92, 13.24], [6.58, 13.96, 7.0], [2.72, 13.08, 13.05], [11.19, 8.7, 8.57], [10.96, 0.61, 9.05], [1.83, 11.29, 1.59], [6.17, 10.96, 8.3], [0.01, 12.43, 3.21]], "Te": [[13.77, 7.68, 0.85], [2.02, 4.52, 0.24], [11.75, 2.52, 1.66], [5.21, 4.19, 3.01], [12.69, 4.21, 13.85], [5.55, 6.23, 8.38], [13.03, 3.37, 4.64], [4.57, 5.45, 0.66], [1.17, 5.53, 2.65], [2.75, 3.58, 4.0]]}}, "density": {"method": "The volume that VASP's r²SCAN+rVV10 gave after the learned potential's quench.", "known_error": "It was about 4% under the measured density in 32 chalcogenide glasses and films.", "g_per_cm3": 2.56}, "thermal_conductivity": {"method": "Calculated by the harmonic theory of Allen and Feldman, in r²SCAN+rVV10 without spin, by our plane-wave PAW DFT code. That relaxed the cell's atoms again at its volume, to 0.003 eV/Å, and found its force constants by perturbation theory, at 300 eV and Γ. They were interpolated to 4×4×4 wavevectors. The long-ranged forces of the Born charges are left out in this cell, where the filled and empty levels at that k-point, which may be a defect's, lie within 0.5 eV, and the levels there are smeared by 0.05 eV. A mode's diffusivity sums its couplings to the others by the heat flux, and we gave that sum's delta function a Gaussian's standard deviation of 0.69 meV, which is four spacings of the lower half of the modes. The modes have Bose–Einstein statistics, and the structure is frozen at every temperature. Anharmonicity, the long free paths of sound waves, any electrons' heat and a film's interfaces are left out.", "known_error": "It usually reads low, and it failed its check on changes. For about 35 chalcogenide glasses and films at room temperature, it gave a median of about 0.75 of the measured value, and 0.6 to 1.15 for eight in ten. Most bulk selenides read about 0.7, as did Ge₂Sb₂Te₅, the best-measured film, while one laboratory's films and two Te-rich glasses mostly read high. It followed the changes among bulk Ge–Ga–Se glasses, but among like tellurides it did worse than assuming none. Other temperatures are unchecked, and many such glasses soften or crystallise below 600 K.", "cautions": ["Some of these results are doubtful; see the notes after them."], "at_300_k_w_per_m_k": 0.164, "along_x_y_and_z_at_300_k_w_per_m_k": [0.13, 0.191, 0.172], "by_temperature_w_per_m_k": {"100 K": 0.134, "150 K": 0.148, "200 K": 0.156, "250 K": 0.161, "300 K": 0.164, "400 K": 0.168, "500 K": 0.171, "600 K": 0.172}, "notes_on_the_results": {"cautions": ["In this cell, some interpolated modes away from Γ are imaginary, and are left out.", "In this cell, halving or doubling the Gaussian changes the value at 300 K by 10%."]}}, "run_times": ["r²SCAN+rVV10 relaxation, perturbation theory and Allen–Feldman sums in our DFT code (98 atoms): 468 s on 16 vCPUs (AMD EPYC)."]}